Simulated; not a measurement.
{"formula": "BaMgO2", "space_group": "P3_121", "property": "spin–orbit splittings at the band edges", "method": {"name": "r²SCAN with spin–orbit coupling", "program": "dft", "known_error": "In our tests on 11 semiconductors with no atom heavier than tellurium, r²SCAN's split-off energies were typically 5% under the measured ones (in Carrier and Wei, arXiv:cond-mat/0403409), while its gaps are usually too narrow, and its spin splittings have had only one test against measurement (Sakano et al., arXiv:1205.3005)."}, "notes": ["The bands, and so the gap, were made self-consistent with spin–orbit coupling, with no atom moved.", "Coordinates of k are in the reciprocal axes of the conventional cell.", "The remaining notes are on the crystal's structure and ground state.", "The gap in r²SCAN is typically 20 to 30% too narrow, by our tests."], "values": {"r²SCAN_gap_without_the_coupling_eV": 3.79, "r²SCAN_gap_with_the_coupling_eV": 3.78, "valence_top_at": "near k = (0.42, 0, 0)", "conduction_bottom_at": "Γ", "valence_spin_splitting_meV": 14, "valence_spin_splitting_coefficient_α_eV_Å": 0.07, "conduction_spin_splitting_meV": 0, "conduction_spin_splitting_coefficient_α_eV_Å": "under 0.05"}, "structure": {"cell": {"a": 5.901, "c": 6.753}, "sites": [["Ba", "3a", 0.3453, 0, "1/3"], ["Mg", "3b", 0.4248, 0, "5/6"], ["O", "6c", 0.1308, 0.702, 0.9599]], "relaxed_in": "r²SCAN", "starting_structure": "a calculated one from the Materials Project"}, "ground_state": {"method": "r²SCAN", "program": "dft", "energy_above_hull_meV_per_atom": 55, "magnetic_order": "none"}, "notes_on_the_results": {"notes": ["Without the coupling, neither edge is a threefold level that lies clear of the other bands, so no split-off energy is given.", "Spins at the valence edge: the band's two branches lie 14 meV apart. The edge lies 0.102 Å⁻¹ from M, where time reversal makes them meet, and 2.8 meV higher than the band there. Near M they part by 2αk, with a linear coefficient α of 0.07 eV Å roughly along [2 1 0], under 0.05 roughly along [1 1 3], and next to nothing at right angles to both. The spins keep mostly to one axis, roughly along [3 1 1]. Their component along it makes up 90% of their squared length, with each direction of k weighted by its splitting squared. The points that are equivalent to it, or nearly, have other axes, and over them all the share is 42%. Rashba's pattern makes up 4% of the spins' squared length, with the same weights.", "Spins at the conduction edge: the band's two branches lie within 1 meV of each other. Near Γ they have no splitting that is linear in k, or one with a coefficient under 0.05 eV Å."]}, "run_times": {"this_property": ["r²SCAN+SOC single point with band energies (12 atoms, 4×4×4 k-mesh, with a search for the band edges over many further k-points): 21 s on 16 vCPUs (AMD EPYC)."]}}